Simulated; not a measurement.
{"formula": "HfGa2Al", "space_group": "I4/mmm", "property": "optical response and colour of a metal", "method": {"name": "r²SCAN", "program": "dft", "known_error": "In our tests on 21 metals, its reflectance near 633 nm missed the measured one by 4 percentage points in the median, but by 19 to 28 in copper, TiN and AuAl₂, and in an earlier test by 38 in VN."}, "notes": ["The spectrum is that of independent particles, without local fields or spin–orbit coupling. The free electrons' damping isn't calculated, but taken as 0.1 eV. The transitions between bands are smeared by 0.1 eV, and their lifetimes, which would smooth peaks and dips, are left out.", "A reflectance is a flat surface's at normal incidence, and the colour is that of its mirror reflection in daylight. They and ε are means over polarisations. The film is free-standing and has that mean ε, and the sunlight is AM1.5G. The sphere is far smaller than the wavelength, and a value for a range is a mean over photon energy.", "The lowest plasmon is taken as the first energy at which ε₁ rises through zero with an ε₂ under 2, or under 5 if that zero is sharp. The strongest peak of energy loss can lie far higher. Over 8 eV ε₁ often grazes zero, so the plasmon can be many eV wide, and another zero could have counted. Its energy hasn't been tested against measurement."], "values": {"unscreened_plasma_energy_of_free_electrons_eV": 5.28, "least_unscreened_plasma_energy_over_polarisations_eV": 5.12, "polarisation_of_plasmon_and_onset": "none, as they are those of the mean ε", "lowest_plasmon_eV": 15.98, "interband_onset_eV": null, "reflectance_percent": {"450 nm": 62, "550 nm": 53, "633 nm": 48, "650 nm": 48}, "permittivity_at_633_nm": {"ε1": 17, "ε2": 19}, "interband_ε2": {"0.5 eV": 14, "0.75 eV": 16, "1 eV": 16, "1.25 eV": 13, "1.5 eV": 17, "2 eV": 19, "3 eV": 32, "5 eV": 13}, "colour_CIELAB": {"L*": 78, "a*": 0, "b*": -8, "C*": 8}, "sunlight_absorbed_by_an_opaque_piece_percent": 45, "daylight_through_a_10_nm_film_percent": 16, "width_of_hyperbolic_range_eV": 0.0, "absorption_of_a_small_sphere_in_water_um2_per_um3": {"400 to 700 nm": 6.4, "700 to 1350 nm": 5.4}, "mean_interband_ε2_from_800_to_2500_nm": 15}, "structure": {"cell": {"a": 3.896, "c": 8.805}, "sites": [["Hf", "2a", 0, 0, 0], ["Ga", "4d", 0, 0.5, 0.25], ["Al", "2b", 0, 0, 0.5]], "relaxed_in": "r²SCAN", "starting_structure": "a calculated one from the Open Quantum Materials Database"}, "ground_state": {"method": "r²SCAN", "program": "dft", "energy_above_hull_meV_per_atom": 71, "magnetic_order": "none"}, "notes_on_the_results": {"notes": ["The free electrons' plasma energy is 5.28 eV (5.4 across c and 5.1 along c). The mean ε₁ first rises through zero at 1.07 eV, but with an ε₂ of 17 that is too damped to count as a plasmon. The lowest zero that is sharp, or has little loss, is the plasmon at 15.98 eV.", "Up to 8 eV, the mean ε₂ of the transitions between bands has a local peak of 40 at 2.7 eV. It is already over 1 at 0.3 eV, the lowest energy that is looked at, so no onset is given. A clear window, in which it stays under 1 just above the plasmon, is looked for only where the plasmon lies under 5 eV.", "At 633 nm, depending on the polarisation, it reflects 47% across c and 52% along c, a contrast of 5 points.", "Between 0.5 and 5 eV, a small sphere of it in water absorbs with its most prominent peak at 1.15 eV, where its cross-section for each volume is 6.9 μm² per μm³ and ε is 2.2 + 13i for the polarisation that absorbs most. By 5 eV that cross-section has risen further, to 39. The sphere's plasmon needs ε₁ near −3.5 and a small ε₂.", "From 1.05 eV to 1.10 eV, ε₁ is negative for one polarisation and positive for another, and that is the widest of several such stretches. But to count as hyperbolic it has to be larger in size than ε₂ in both, and no such range is 0.05 eV wide. Within that stretch it comes nearest at 1.08 eV, where ε is 0.98 + 18i across c and −1.2 + 16i along c.", "The remaining notes are on the crystal's structure and ground state.", "The crystal lies 71 meV per atom above another structure of this formula, one built by analogy with a form of ZrGa₂Al, in space group I-4m2."]}, "run_times": {"this_property": ["r²SCAN single point with independent-particle optics (4 atoms, 864 k-points, 54 bands, k·p interpolation between the k-points): 21 s on 4 vCPUs (AMD EPYC)."]}}